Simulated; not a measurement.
{"formula": "GeO2", "space_group": "P4_12_12", "property": "Seebeck coefficient against doping and temperature", "of": {"carriers": "electrons"}, "method": {"name": "Boltzmann equation at a constant relaxation time, on r²SCAN's bands with spin–orbit coupling", "program": "The DFT code and BoltzTraP2 26.3.1", "known_error": "In our only tests with gaps over 1 eV in r²SCAN, on three oxides and TiCoSb, whose gaps reach 2.2 eV, it fell short of all 14 measured coefficients, typically by a third."}, "notes": ["BoltzTraP2 interpolated the bands from 69 k-points that symmetry leaves distinct, and misses further points near the edges by about 1 meV.", "Each mass is that of one parabolic band with as many electrons and the same conductivity or Seebeck coefficient.", "The values without an axis are for grains of all orientations side by side.", "While one sign of carrier conducts, the coefficient depends on how the relaxation time changes with energy, and not on its length. The second set of values has scattering in proportion to the density of states, which in doped crystals missed measurements by more, nearly always falling short, and sometimes had the wrong sign.", "The highest power factor is sought among the dopings of 10¹⁷ to 10²¹ per cm³ that give the coefficient the carriers' own sign, and leave the Fermi level within 0.5 eV of the gap.", "Doping only moves the Fermi level in the static crystal's bands, which is crude at 10²¹ per cm³. Phonon drag and polarons are left out, and whether the crystal can be so doped or so heated isn't calculated.", "The remaining notes are on the crystal's structure and ground state.", "The gap in r²SCAN is typically 20 to 30% too narrow, by our tests."], "caution": "Some of these results are doubtful; see the notes after them.", "values": {"net_doping_per_cm3": [1e+18, 1e+19, 1e+20, 1e+21], "seebeck_coefficient_microvolt_per_K": {"300 K": [-391, -201, -62, null], "600 K": [-481, -286, -115, null], "900 K": [-535, -338, -156, null]}, "seebeck_coefficient_with_scattering_by_density_of_states_microvolt_per_K": {"300 K": [-342, -159, -39, null], "600 K": [-432, -239, -79, null], "900 K": [-484, -288, -113, null]}, "seebeck_coefficient_by_axis_microvolt_per_K": {"a": {"300 K": [-391, -201, -62, null], "600 K": [-481, -286, -115, null], "900 K": [-534, -338, -156, null]}, "c": {"300 K": [-391, -201, -62, null], "600 K": [-481, -286, -116, null], "900 K": [-535, -338, -157, null]}}, "conductivity_over_relaxation_time_1e18_per_ohm_m_s": {"300 K": [0.062, 0.61, 5.8, null], "600 K": [0.06, 0.59, 5.7, null], "900 K": [0.058, 0.58, 5.6, null]}, "conductivity_over_relaxation_time_by_axis_1e18_per_ohm_m_s": {"a": {"300 K": [0.062, 0.62, 5.9, null], "600 K": [0.06, 0.6, 5.8, null], "900 K": [0.059, 0.58, 5.7, null]}, "c": {"300 K": [0.06, 0.6, 5.7, null], "600 K": [0.058, 0.58, 5.6, null], "900 K": [0.057, 0.56, 5.5, null]}}, "fermi_level_above_the_conduction_band_bottom_eV": {"300 K": [-0.05, 0.02, 0.17, null], "600 K": [-0.16, -0.03, 0.15, null], "900 K": [-0.29, -0.1, 0.13, null]}, "conductivity_mass_in_electron_masses": {"300 K": [0.46, 0.46, 0.48, null], "600 K": [0.47, 0.47, 0.49, null], "900 K": [0.49, 0.49, 0.5, null]}, "seebeck_mass_in_electron_masses": {"300 K": [0.45, 0.45, 0.46, null], "600 K": [0.45, 0.45, 0.46, null], "900 K": [0.46, 0.46, 0.47, null]}, "highest_power_factor_over_relaxation_time_1e10_W_per_m_K2_s": {"300 K": 2.8, "600 K": 7.7, "900 K": 14}, "doping_at_that_power_factor_per_cm3": {"300 K": 3e+19, "600 K": 8e+19, "900 K": 1e+20}, "seebeck_coefficient_at_that_power_factor_microvolt_per_K": {"300 K": -130, "600 K": -132, "900 K": -133}, "gap_of_these_bands_eV": 4.2}, "structure": {"cell": {"a": 4.98, "c": 7.11}, "sites": [["Ge", "4a", 0.1742, 0.1742, 0], ["O", "8b", 0.1671, 0.7742, 0.4573]], "relaxed_in": "r²SCAN", "starting_structure": "a calculated one from the Materials Project"}, "ground_state": {"method": "r²SCAN", "program": "dft", "energy_above_hull_meV_per_atom": 72, "magnetic_order": "none"}, "notes_on_the_results": {"notes": ["The bands have a gap of 4.20 eV, against a gap of 4.20 eV without spin–orbit coupling.", "Within 0.3 eV of their bottom, the conduction bands have minima at Γ (one valley).", "A null Seebeck coefficient at one doping is where the Fermi level would lie over 0.5 eV beyond the gap, which wasn't calculated.", "The remaining notes are on the crystal's structure and ground state.", "The crystal lies 72 meV per atom above another structure of this formula, one from the Materials Project in space group P4_2/mnm."]}, "run_times": {"this_property": ["r²SCAN+SOC single point with band energies, 3 runs (12 atoms, 64 k-points): from 9 s (bands at 16 k-points) to 16 s (bands at 41 k-points) on 16 vCPUs (AMD EPYC), summing to 37 s.", "BoltzTraP2, band interpolation and Boltzmann transport (12 atoms, 26 bands, 69 irreducible k-points): 8 s on 4 vCPUs (Intel Xeon).", "BoltzTraP2, band interpolation and search for valleys (12 atoms, 26 bands, 69 irreducible k-points): 2 s on 4 vCPUs (Intel Xeon).", "Together these used 11 vCPU-minutes."]}}